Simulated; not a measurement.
{"formula": "Sr2FeHfO6", "space_group": "Fm-3m", "property": "plasma frequency and Fermi velocity", "method": {"name": "r²SCAN+U (U = 2.5 eV on Fe)", "program": "The DFT code and BoltzTraP2 26.3.1", "known_error": "In our tests on 28 metals, its plasma frequencies missed the measured ones by 13% in the median and were mostly too high, most of all in the magnets Fe and FeSn, at 1.7 and 2.6 times the measured."}, "notes": ["BoltzTraP2 interpolated the bands from 205 irreducible k-points. The sums over the Fermi surface are at 300 K, without spin–orbit coupling. The plasma frequency is Drude's, unscreened. All electrons are taken to have one mean free path λ, which isn't calculated. Correlations that make electrons heavier are left out.", "These figures depend on the U, and this method can leave a real Mott insulator metallic.", "These are the figures of the magnetic order that is given, and can change much with that order.", "The remaining notes are on the crystal's structure and ground state.", "r²SCAN+U can choose the wrong magnetic order, or give one to a crystal that really has none."], "caution": "The crystal's structure or ground state is in some doubt; see the notes after the results.", "structure": {"cell": {"a": 7.963}, "sites": [["Sr", "8c", 0.25, 0.25, 0.25], ["Fe", "4a", 0, 0, 0], ["Hf", "4b", 0.5, 0.5, 0.5], ["O", "24e", 0.2433, 0, 0]], "relaxed_in": "r²SCAN+U (U = 2.5 eV on Fe)", "starting_structure": "a calculated one from the Materials Project"}, "values": {"plasma_frequency_eV": 2.69, "rms_fermi_velocity_1e5_m_per_s": 5.25, "resistivity_times_mean_free_path_1e-16_ohm_m2": 36.1}, "ground_state": {"method": "r²SCAN+U", "program": "dft", "energy_above_hull_meV_per_atom": 54, "magnetic_order": "antiferromagnetic"}, "notes_on_the_results": {"notes": ["On their own k-mesh, these sums have 0.13 states per eV and atom at the Fermi level.", "The remaining notes are on the crystal's structure and ground state.", "Another structure of this formula, one from the Materials Project in space group C2/m, lies 8 meV per atom below the crystal.", "The Fe ions lie on a symmetry axis and, by a rough count from the net moment, may have their d level partly filled, and no run started from a Jahn–Teller distortion that alternates from ion to ion. So r²SCAN+U could have missed a gap that needs such a distortion, or an order of the orbitals or charges.", "The crystal comes out as a metal with its U, which suits insulators: a U favours moments, and an order of charges or orbitals that would open a gap can be missed."]}, "run_times": {"this_property": ["r²SCAN+U single point with band energies, 5 runs (20 atoms, 512 k-points, spin-polarised): from 25 s (bands at 39 k-points) to 88 s (bands at 320 k-points) on 16 vCPUs (AMD EPYC), summing to 4.6 min.", "BoltzTraP2, band interpolation and Boltzmann transport, 3 runs (20 atoms, 4 bands): from 3 s (39 irreducible k-points) to 3 s (205 irreducible k-points) on 4 vCPUs (AMD EPYC), summing to 9 s.", "Together these used 74 vCPU-minutes."]}}